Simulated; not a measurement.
{"formula": "Zn2SeS", "space_group": "P3m1", "property": "point defect", "of": {"defect": "F on Se's site"}, "method": {"name": "r²SCAN supercell at one k-point, searched from several starting structures in PBEsol, corrected for its size, and set against HSE06's band edges", "program": "VASP 6.6.1, with our DFT code for the band edges and the permittivity, and pydefect 0.10.1 for the correction", "known_error": "Twenty donors' levels were 0.15 eV from measured ones on average, but the seven deeper than 0.1 eV were 0.4 off and the worst 1.4; formation energies were 0.5 eV off for Schottky and Frenkel pairs, nearly all in halides, and a like calculation of neutral oxygen vacancies was 0.8 eV off."}, "notes": ["Charges from +1 to −3 were calculated, in a supercell of 48 atoms whose images lie 10.1 Å apart. There, at one mean-value k-point, away from Γ, VASP relaxed 18 defect structures with PBEsol, and then, with r²SCAN, the best at each charge that the defect held. A relaxation stops, often at its first step in the second functional, once it is predicted to gain under 4 meV more in the first or 8 meV in the second, and that gain is counted. One that runs out of steps may have up to 50 meV left. The size correction (after Kumagai and Oba) uses a static permittivity of 8.7 to 9.2 by axis.", "The remaining notes are on the crystal's structure and ground state.", "The gap in r²SCAN is typically 20 to 30% too narrow, by our tests."], "caution": "Some of these results are doubtful; see the notes after them.", "structure": {"cell": {"a": 3.903, "c": 6.411}, "sites": [["Zn", "1a", 0, 0, 0], ["Zn", "1b", "1/3", "2/3", 0.4775], ["Se", "1a", 0, 0, 0.6166], ["S", "1b", "1/3", "2/3", 0.1136]], "relaxed_in": "r²SCAN", "starting_structure": "a calculated one from the Open Quantum Materials Database"}, "values": {"host_band_gap_eV": 2.66, "stable_charges": [1, -1], "transition_levels": [{"charges": "+1/-1", "above_valence_band_eV": 2.08, "below_conduction_band_eV": 0.58}], "formation_energy_with_fermi_level_at_valence_band_top_eV": {"+1": -0.47, "-1": 3.69, "-2": 7.11}, "formation_energy_with_fermi_level_in_mid_gap_eV": 0.86, "growth_for_these_energies": {"favours_the_defect": "most", "chemical_potentials_from_elements_at_0_K_eV": {"F": -3.89, "Se": -1.7}, "in_equilibrium_with": ["the phases into which the crystal would decompose, in its place", "elemental Zn", "solid ZnS from the Materials Project", "solid ZnF₂ from the Materials Project"]}}, "ground_state": {"method": "r²SCAN", "program": "our DFT code", "energy_above_hull_meV_per_atom": 16, "magnetic_order": "none"}, "notes_on_the_results": {"notes": ["Aligned by the mean electrostatic potential, HSE06's valence-band top lies 0.36 eV below r²SCAN's, and its conduction-band bottom 0.21 eV above r²SCAN's, whose gap is 2.09 eV with the supercell's settings. Unless it is said below, a deep level stays put while those edges move, so its depth changes by that edge's shift.", "The level (+1/−1) takes more than one electron at once (negative U), and there the charge 0 lies 0.37 eV higher with its electron self-trapped (and its self-interaction taken out).", "At a charge of +1, it has 3 Zn at 2.15 to 2.20 Å, where Se had 4 Zn at 2.42 to 2.46 Å (of which 1 Zn is now 3.75 Å away), and lies 0.6 Å off the site. At a charge of −1, it has 3 Zn at 1.97 to 2.30 Å, where Se had 4 Zn at 2.42 to 2.46 Å (of which 1 Zn is now 3.05 Å away), and lies 1.2 Å off the site, and 3 Zn atoms have moved 0.6 to 0.7 Å towards the defect's site.", "These energies put the crystal 16 meV per atom above its competing phases of other formulas, which is within the functional's error, so it is taken as level with them, which narrows the chemical potentials' range or fixes them.", "The following capture's numbers are only for information, and aren't settled, since one of its two states is never stable. At a charge of 0 the defect can capture a hole from the valence-band top, which frees 2.45 eV. The atoms then move, by 8.6 amu^½ Å in mass-weighted distance, and give 1.39 eV to phonons, so the emission peaks at 1.06 eV. Of that relaxation, 0.12 eV is the correction for the cell's size, mostly for the ions' polarisation beyond it. The motion and its forces are only those within the cell. By the forces that set off that motion, the phonons' mean energy is 18 meV, and so the Huang–Rhys factor is 77. That makes the band 0.37 eV wide at half its height in the cold, and 0.64 eV at 300 K. The two states' parabolas cross 0.20 eV up, which is the classical barrier to capture without light. Any error in HSE06's gap passes into these energies. This capture is at the level (+1/0), 2.45 eV above the valence-band top and 0.21 eV below the conduction-band bottom. That isn't among the levels above, since the state at a charge of 0 misses being stable by 0.37 eV where it comes nearest. In that state the electron traps itself. 23% of its orbital is on one Zn, with 16% on another Zn, 8% on one F, 8% on one Se and 7% on one S nearby. The first Zn's bond to F, of 2.16 Å, lengthens by 0.66 Å, its bond to S, of 2.31 Å, lengthens by 0.04 Å, and its 2 bonds to Se, of 2.43 Å, lengthen by between 0.03 and 0.10 Å. The Zn moves 0.30 Å relative to those neighbours. Of the atoms that hold it, two Zn close from 3.69 to 3.13 Å.", "With the Fermi level at the valence-band top, the formation energy is 1.98 eV at a charge of 0 and 10.87 eV at −3. By these runs those charges are never stable, and in a larger cell the defect may not keep −3.", "F₂ is taken as no richer than at 1000 K and 1 bar, and all else is at 0 K. With the Fermi level less than 0.47 eV above the valence-band top its energy is below zero, so it would form until it had pushed the Fermi level back.", "Only the nearest neighbours are listed, so longer bonds may be left out. HSE06 often makes so wide a gap too narrow, by a few tenths of an eV or, in the widest, by over 2 eV, so levels may lie further from one edge or both than is given, and one just inside the true gap may be missed. The edges' error also passes into the formation energies of charged states, and of those with a shallow or localised carrier.", "The remaining notes are on the crystal's structure and ground state.", "Another structure of this formula, one from the Materials Project in space group P-4m2, lies 6 meV per atom below the crystal."]}, "run_times": {"this_property": ["Our DFT code, r²SCAN single point (4 atoms, 144 k-points): 4 s on 4 vCPUs (AMD EPYC).", "Our DFT code, HSE06 single point (4 atoms, 144 k-points): 11 s on 16 vCPUs (AMD EPYC).", "Our DFT code, r²SCAN single point with band energies (4 atoms, 288 k-points, bands at 4 k-points): 7 s on 4 vCPUs (AMD EPYC).", "Our DFT code, r²SCAN DFPT Γ-point phonons, permittivity and Born charges with their ground state (4 atoms, 240 k-points, further k-points of its own for the field's response): 36 s on 4 vCPUs (AMD EPYC).", "pydefect, finite-size charge corrections, 23 runs: 2 to 3 s each on 4 vCPUs, summing to 58 s.", "Its runs, timed or not, include those on the perfect crystal, and any on an element, but not those behind its hull of competing phases."]}}